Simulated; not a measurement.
{"formula": "Ba3Co10O17", "space_group": "R-3m", "property": "phonon spectrum", "method": {"name": "harmonic phonons by finite displacements in r²SCAN+U", "program": "The DFT code for the forces and phonopy 4.13 for the interpolation, with our own scripts for the force constants and sums", "known_error": "In our tests on crystals that r²SCAN makes magnetic metals, the highest optical frequency at Γ, without any longitudinal shift, was typically 4% from the measured one and at worst 19% (12 crystals), but it gave a stable ferromagnet (hcp Co) a large imaginary mode in two programs."}, "notes": ["The force constants are from frozen waves at 4 distinct wavevectors, on a superlattice that is at least 11 Å across.", "The k-mesh stands for a supercell 41 Å across, and not the 48 or more that we aim at in a metal, to keep within our limits on one calculation's memory and time. The softest waves were calculated again with more k-points.", "Its magnetic state has less symmetry than its space group, as has any distortion that comes with it, which can split modes, and where it makes two kinds of one named point, the softer is listed.", "The electrons are smeared by 0.15 eV, which weakens any anomaly that comes from the Fermi surface.", "The sums over the modes are given whether or not the crystal survives to each temperature, and leave out anharmonicity, thermal expansion, the electrons' part and the spins' part.", "The k-points can move a metal's low modes far: in our tests a denser mesh raised one by half in one metal, and made a large imaginary one real in another.", "An instability that the Fermi surface causes between the calculated wavevectors could be missed, as could a weak one to a uniform strain.", "The Debye temperature is that of a Debye spectrum with the same mean frequency, and can lie far from the usual one, which rests on the sound waves.", "The dispersion's lines are in the reciprocal axes of the conventional cell, and run from Γ up to the wave that doubles the primitive cell. A point with * is interpolated, which is least sure for the lowest branches, and can make a real mode imaginary. The moments make some equivalent directions unlike. Each line is only one of those, and its indices don't say which.", "Wavevectors q are in the reciprocal axes of the conventional cell.", "The remaining notes are on the crystal's structure and ground state.", "r²SCAN+U can choose the wrong magnetic order, or give one to a crystal that really has none."], "caution": "Some of these results are doubtful; see the notes after them.", "structure": {"cell": {"a": 5.683, "c": 35.786}, "sites": [["Ba", "3a", 0, 0, 0], ["Ba", "6c", 0, 0, 0.3995], ["Co", "3b", 0, 0, 0.5], ["Co", "6c", 0, 0, 0.0878], ["Co", "6c", 0, 0, 0.2317], ["Co", "6c", 0, 0, 0.3045], ["Co", "9d", 0.5, 0, 0.5], ["O", "6c", 0, 0, 0.1404], ["O", "9e", 0.5, 0, 0], ["O", "18h", 0.153, 0.847, 0.1971], ["O", "18h", 0.1518, 0.8482, 0.7347]], "relaxed_in": "r²SCAN+U (U = 2.3 eV on Co)", "starting_structure": "a measured one from the Crystallography Open Database"}, "values": {"has_imaginary_modes": false, "highest_frequency_cm-1": 724, "optical_frequencies_at_gamma_cm-1": [54, 54, 75, 75, 88, 90, 101, 101, 107, 138, 138, 144, 155, 155, 156, 156, 167, 181, 214, 222, 222, 228, 231, 231, 232, 234, 251, 252, 252, 254, 254, 261, 262, 262, 284, 284, 306, 314, 314, 329, 329, 334, 335, 336, 336, 354, 354, 373, 373, 378, 390, 390, 430, 430, 441, 442, 442, 463, 471, 471, 471, 482, 504, 504, 512, 514, 514, 524, 527, 527, 532, 532, 538, 538, 559, 565, 565, 585, 585, 585, 585, 587, 588, 603, 605, 708, 724], "frequencies_at_zone_boundary_cm-1": {"q = (0, 0, 3/2)": [32, 32, 33, 33, 77, 81, 87, 89, 89, 94, 94, 101, 138, 138, 145, 150, 150, 152, 161, 161, 167, 217, 223, 223, 224, 230, 230, 235, 246, 251, 251, 253, 253, 256, 262, 262, 276, 276, 285, 285, 318, 318, 329, 329, 335, 340, 340, 342, 342, 351, 372, 373, 373, 397, 397, 423, 423, 443, 446, 446, 455, 471, 472, 472, 482, 504, 504, 509, 509, 512, 525, 526, 526, 533, 533, 541, 541, 558, 564, 564, 585, 585, 585, 585, 587, 588, 600, 608, 708, 724], "q = (1/2, 0, 1/2)": [70, 76, 83, 85, 97, 99, 105, 110, 111, 121, 129, 134, 143, 152, 157, 159, 175, 176, 178, 202, 203, 211, 215, 221, 226, 228, 229, 234, 235, 238, 257, 258, 269, 269, 270, 271, 285, 290, 291, 293, 303, 307, 309, 313, 336, 336, 340, 341, 348, 351, 354, 382, 385, 393, 403, 433, 438, 440, 446, 448, 454, 463, 498, 500, 500, 503, 505, 508, 510, 514, 521, 525, 526, 538, 542, 542, 545, 547, 552, 560, 566, 572, 586, 588, 591, 593, 603, 631, 705, 710], "q = (0, 1/2, 1)": [72, 75, 83, 90, 96, 99, 105, 108, 113, 115, 117, 138, 140, 143, 163, 170, 174, 174, 189, 205, 206, 209, 211, 222, 225, 226, 228, 234, 242, 244, 251, 258, 258, 267, 270, 273, 281, 292, 292, 294, 304, 312, 315, 319, 322, 332, 335, 345, 349, 355, 358, 381, 386, 393, 403, 433, 435, 440, 445, 449, 456, 463, 497, 500, 501, 503, 505, 509, 509, 516, 518, 523, 527, 541, 542, 543, 543, 547, 550, 560, 566, 572, 585, 587, 591, 594, 602, 631, 705, 710]}, "dispersion_cm-1": {"(ζ, 0, 0)": {"ζ = 0": [0, 0, 0, 54, 54, 75, 75, 88, 91, 101, 101, 107, 138, 138, 144, 155, 155, 156, 156, 167, 181, 214, 222, 222, 228, 231, 231, 232, 233, 251, 252, 252, 254, 254, 261, 263, 263, 284, 284, 306, 314, 314, 329, 329, 334, 335, 336, 336, 354, 354, 373, 373, 378, 390, 390, 430, 430, 441, 442, 442, 463, 471, 471, 471, 482, 504, 504, 512, 514, 514, 524, 527, 527, 532, 532, 538, 538, 559, 565, 565, 585, 585, 585, 585, 587, 588, 603, 605, 708, 724], "ζ = 3/4*": [60, 62, 72, 76, 84, 93, 94, 96, 106, 106, 113, 129, 138, 148, 150, 155, 159, 167, 170, 175, 179, 203, 208, 213, 230, 234, 235, 237, 241, 245, 253, 259, 261, 264, 265, 268, 274, 285, 287, 297, 309, 314, 327, 329, 331, 338, 342, 346, 347, 354, 360, 362, 378, 395, 406, 422, 434, 436, 446, 450, 453, 460, 483, 485, 492, 505, 507, 511, 511, 514, 521, 526, 530, 535, 539, 540, 546, 550, 556, 560, 576, 577, 585, 591, 592, 596, 600, 615, 706, 717], "ζ = 3/2": [72, 75, 83, 90, 96, 99, 105, 108, 113, 115, 117, 138, 140, 143, 163, 170, 174, 174, 189, 205, 206, 209, 211, 222, 225, 226, 228, 234, 242, 244, 251, 258, 258, 267, 270, 273, 281, 292, 292, 294, 304, 312, 315, 319, 322, 332, 335, 345, 349, 355, 358, 381, 386, 393, 403, 433, 435, 440, 445, 449, 456, 463, 497, 500, 501, 503, 505, 509, 509, 516, 518, 523, 527, 541, 542, 543, 543, 547, 550, 560, 566, 572, 585, 587, 591, 594, 602, 631, 705, 710]}, "(ζ, ζ, 0)": {"ζ = 0": [0, 0, 0, 54, 54, 75, 75, 88, 91, 101, 101, 107, 138, 138, 144, 155, 155, 156, 156, 167, 181, 214, 222, 222, 228, 231, 231, 232, 233, 251, 252, 252, 254, 254, 261, 263, 263, 284, 284, 306, 314, 314, 329, 329, 334, 335, 336, 336, 354, 354, 373, 373, 378, 390, 390, 430, 430, 441, 442, 442, 463, 471, 471, 471, 482, 504, 504, 512, 514, 514, 524, 527, 527, 532, 532, 538, 538, 559, 565, 565, 585, 585, 585, 585, 587, 588, 603, 605, 708, 724], "ζ = 1/3*": [71, 77, 86, 88, 88, 106, 106, 107, 108, 130, 131, 144, 153, 164, 174, 174, 176, 178, 188, 195, 196, 211, 211, 220, 222, 229, 232, 238, 240, 242, 245, 252, 261, 262, 268, 273, 280, 280, 284, 295, 307, 315, 318, 321, 322, 332, 348, 348, 354, 356, 370, 372, 382, 385, 414, 426, 427, 443, 443, 446, 462, 476, 477, 496, 507, 507, 514, 514, 514, 517, 518, 518, 529, 535, 535, 540, 541, 549, 550, 566, 566, 578, 582, 583, 583, 609, 609, 623, 706, 706], "ζ = 1/2": [72, 75, 83, 90, 96, 99, 105, 108, 113, 115, 117, 138, 140, 143, 163, 170, 174, 174, 189, 205, 206, 209, 211, 222, 225, 226, 228, 234, 242, 244, 251, 258, 258, 267, 270, 273, 281, 292, 292, 294, 304, 312, 315, 319, 322, 332, 335, 345, 349, 355, 358, 381, 386, 393, 403, 433, 435, 440, 445, 449, 456, 463, 497, 500, 501, 503, 505, 509, 509, 516, 518, 523, 527, 541, 542, 543, 543, 547, 550, 560, 566, 572, 585, 587, 591, 594, 602, 631, 705, 710]}, "(0, 0, ζ)": {"ζ = 0": [0, 0, 0, 54, 54, 75, 75, 88, 91, 101, 101, 107, 138, 138, 144, 155, 155, 156, 156, 167, 181, 214, 222, 222, 228, 231, 231, 232, 233, 251, 252, 252, 254, 254, 261, 263, 263, 284, 284, 306, 314, 314, 329, 329, 334, 335, 336, 336, 354, 354, 373, 373, 378, 390, 390, 430, 430, 441, 442, 442, 463, 471, 471, 471, 482, 504, 504, 512, 514, 514, 524, 527, 527, 532, 532, 538, 538, 559, 565, 565, 585, 585, 585, 585, 587, 588, 603, 605, 708, 724], "ζ = 3/4*": [17, 17, 44, 47, 47, 82, 82, 85, 93, 98, 98, 105, 138, 138, 145, 152, 152, 159, 159, 162, 170, 220, 221, 223, 223, 231, 231, 235, 240, 251, 251, 253, 253, 258, 259, 262, 262, 285, 285, 295, 316, 316, 329, 329, 334, 337, 337, 344, 349, 349, 373, 373, 375, 394, 394, 426, 426, 442, 445, 445, 459, 471, 472, 472, 482, 504, 504, 512, 512, 512, 524, 526, 526, 533, 533, 539, 539, 558, 565, 565, 585, 585, 585, 585, 587, 588, 601, 607, 708, 724], "ζ = 3/2": [32, 32, 33, 33, 77, 81, 87, 89, 89, 94, 94, 101, 138, 138, 145, 150, 150, 152, 161, 161, 167, 217, 223, 223, 224, 230, 230, 235, 246, 251, 251, 253, 253, 256, 262, 262, 276, 276, 285, 285, 318, 318, 329, 329, 335, 340, 340, 342, 342, 351, 372, 373, 373, 397, 397, 423, 423, 443, 446, 446, 455, 471, 472, 472, 482, 504, 504, 509, 509, 512, 525, 526, 526, 533, 533, 541, 541, 558, 564, 564, 585, 585, 585, 585, 587, 588, 600, 608, 708, 724]}}, "density_of_states": {"bin_width_cm-1": 40, "percent_of_modes": [0, 3, 8, 5, 6, 8, 10, 7, 9, 4, 4, 6, 9, 10, 7, 2, 0, 2, 0]}, "mean_frequency_cm-1": 348, "mean_frequency_by_element_cm-1": {"Ba": 101, "Co": 290, "O": 425}, "debye_temperature_of_the_mean_frequency_K": 668, "widest_gap_cm-1": 74, "branch_groups": [{"branches": 88, "range_cm-1": [0, 631], "kinetic_energy_percent": {"O": 56, "Co": 34, "Ba": 10}}, {"branches": 2, "range_cm-1": [705, 724], "kinetic_energy_percent": {"O": 92}}], "zero_point_energy_meV_per_atom": 64.7, "vibrational_free_energy_meV_per_atom": {"50 K": 65, "100 K": 63, "200 K": 55, "298 K": 38, "600 K": -47, "1000 K": -216}, "vibrational_entropy_J_per_K_mol_atoms": {"50 K": 1.2, "100 K": 4.4, "200 K": 12.2, "298 K": 19.2, "600 K": 34.3, "1000 K": 46.5}, "isochoric_heat_capacity_J_per_K_mol_atoms": {"50 K": 2.6, "100 K": 7.4, "200 K": 15.2, "298 K": 19.3, "600 K": 23.3, "1000 K": 24.3}, "isochoric_specific_heat_at_298_K_J_per_g_K": 0.456, "mean_on_site_force_constant_N_per_m": {"Ba": 92, "Co": 355, "O": 192}, "rms_displacement_along_one_axis_at_298_K_Å": {"Ba": 0.083, "Co": 0.061, "O": 0.079}, "rms_displacement_along_one_axis_at_0_K_Å": {"Ba": 0.037, "Co": 0.036, "O": 0.055}, "rms_displacement_by_axis_at_298_K_Å": {"Ba": {"c": 0.09, "perpendicular to c": 0.079}, "Co": {"c": 0.063, "perpendicular to c": 0.06}, "O": {"c": 0.079, "perpendicular to c": 0.079}}}, "ground_state": {"method": "r²SCAN+U", "program": "dft", "energy_above_hull_meV_per_atom": 43, "magnetic_order": "ferromagnetic", "kind_of_order_is_decided_in_this_method": false}, "notes_on_the_results": {"notes": ["The zone's boundary is listed only where a wave doubles the cell. The softest mode there has 60% of its kinetic energy on Co, 26% on O and 14% on Ba, and moves the atoms mostly perpendicular to c.", "It's calculated as a metal, without LO–TO splitting, so if the real crystal has a gap, the top of each band of modes may be too low.", "The forces are those of its calculated ferromagnetic order at 0 K.", "Its d or f orbitals are ordered, and how its modes split depends on which of their states the search found.", "The remaining notes are on the crystal's structure and ground state.", "The magnetic order is undecided, since a search that included doubled cells couldn't be completed, and an order in one may lie lower.", "The ground state's Fermi level lies about 1.5 eV below a gap of about 0.3 eV, with 3 holes between them for every 30 atoms.", "The crystal comes out as a metal with its U, which suits insulators: a U favours moments, and an order of charges or orbitals that would open a gap can be missed."]}, "run_times": {"this_property": ["r²SCAN+U single point, 146 runs (spin-polarised): from 67 s (30 atoms, 200 k-points) to 19 min (60 atoms, 100 k-points) on 16 vCPUs, summing to 20 h.", "r²SCAN+U single point, 16 runs (60 atoms, 200 k-points, spin-polarised): 10 to 14 min each on 32 vCPUs (AMD EPYC), summing to 3.2 h.", "phonopy, phonon spectrum and thermal properties from given force constants (30 atoms): 6 s on 4 vCPUs (Intel Xeon).", "phonopy, phonon density of states from given force constants (30 atoms): 3 s on 4 vCPUs (Intel Xeon).", "phonopy, phonon dispersion from given force constants (30 atoms): 2 s on 4 vCPUs (Intel Xeon).", "Together these used 429 vCPU-hours."]}}